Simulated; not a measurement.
{"formula": "Rb2NaHoF6", "space_group": "I4/m", "property": "point defect", "of": {"defect": "Ba on Rb's site"}, "method": {"name": "HSE06 supercell at one k-point, with the atoms held where r²SCAN left them after a search in PBEsol, and corrected for its size", "program": "VASP 6.6.1, with our DFT code for the band gap and the permittivities, and pydefect 0.10.1 for the correction"}, "notes": ["Charges from +1 to −1 were calculated, in a supercell of 60 atoms whose images lie 10.8 Å apart. There, at one mean-value k-point, away from Γ, VASP relaxed eleven defect structures with PBEsol, and then, with r²SCAN, the best at each charge that the defect held. A relaxation stops, often at its first step in the second functional, once it is predicted to gain under 4 meV more in the first or 8 meV in the second, and that gain is counted. One that runs out of steps may have up to 50 meV left. The size correction (after Kumagai and Oba) uses a static permittivity of 8.1 to 9.1 by axis.", "Only the nearest neighbours are listed, so longer bonds may be left out.", "The remaining notes are on the crystal's structure and ground state.", "Ho is calculated as trivalent, with its 4f electrons held in the core, so their moment and levels are left out. Its PAW file is pslibrary's, regenerated with an added f projector that was set by agreement with VASP.", "The gap in r²SCAN is usually too narrow, but the 4f levels that are left out, above all Pr's and Tb's, can really lie inside a wide gap, and make the real one narrower still."], "caution": "Some of these results are doubtful; see the notes after them.", "values": {"host_band_gap_eV": 8.89, "stable_charges": [1, 0], "further_charges_may_be_stable": true, "transition_levels": [{"charges": "+1/0", "above_valence_band_eV": null, "below_conduction_band_eV": null}]}, "structure": {"cell": {"a": 6.21, "c": 8.842}, "sites": [["Rb", "4d", 0, 0.5, 0.25], ["Na", "2a", 0, 0, 0], ["Ho", "2b", 0, 0, 0.5], ["F", "4e", 0, 0, 0.2569], ["F", "8h", 0.2311, 0.2824, 0]], "relaxed_in": "r²SCAN", "starting_structure": "a calculated one from the Materials Project"}, "ground_state": {"method": "r²SCAN", "program": "our DFT code", "energy_above_hull_meV_per_atom": 0, "magnetic_order_without_4f_moments": "none"}, "notes_on_the_results": {"notes": ["VASP then ran HSE06 on two of the defect's structures and on the perfect cell, with the atoms held. Those are the states that were stable in r²SCAN or might become so, and the hybrid hasn't tested any other charge. The valence-band top is the perfect cell's highest level, moved by r²SCAN's step from its k-point to the true top, and the gap of 8.9 eV is HSE06's by our DFT code. The 4f electrons of Ho are held in the core, so any band edge, level or trapping that they would bring is left out.", "As the Fermi level rises through the gap, the defect's charge goes from +1 to 0. (+1/0) isn't settled: at a charge of 0, the study in r²SCAN, with self-interaction taken out, traps its electron, and the hybrid binds it less than that study does, and by under 0.6 eV if at all, on a structure from that study. It isn't known whether the defect can turn negative.", "Counting from the valence-band top, the study from r²SCAN's energies, in the same gap, has (+1/0) at 7.89 eV. That study's energy at a charge of 0 isn't plain r²SCAN's, whose self-interaction tends to spread a carrier. The trapped electron's energy is taken from its orbital, as calculated in the same structure without that carrier.", "At a charge of +1, it has 12 F at 2.86 to 3.04 Å, where Rb had 12 F at 2.96 to 3.28 Å.", "With self-interaction taken out, the study in r²SCAN traps an electron 1.00 eV from the conduction-band bottom, at a charge of 0. Methods can differ by half an eV or more on such a carrier, even on one structure.", "At a charge of −1 the extra electrons spread widely from each of the search's usual starting structures that settled in PBEsol, whose conduction band lies too low. So four distorted starting structures were relaxed again at a k-point where that band lies 0.77 eV higher. The lowest structure that kept those electrons localised was relaxed in r²SCAN at the usual k-point, and kept them there too.", "These further numbers aren't settled. A state at a charge of 0 isn't counted, since a carrier is bound less than in r²SCAN with its self-interaction taken out. If it is counted, then by HSE06's own states, at +1 and 0, (+1/0) lies 0.01 eV below the conduction-band bottom.", "No starting structure put a second electron into the first one's distortion, so a state with two may lie lower than any here, which would deepen its level or add one.", "HSE06 often makes so wide a gap too narrow, by a few tenths of an eV or, in the widest, by over 2 eV, so levels may lie further from one edge or both than is given, and one just inside the true gap may be missed."], "on_the_method": {"known_error": "Twenty donors' levels were 0.13 eV from measured ones on average, but the eight deeper than 0.1 eV were 0.3 off and the worst 1.2."}}, "run_times": {"this_property": ["Our DFT code, r²SCAN single point (10 atoms, 4×4×4 k-mesh): 11 s on 4 vCPUs (Intel Xeon).", "Our DFT code, HSE06 single point with band energies (10 atoms, 3×3×3 k-mesh, bands at 3 k-points): 26 s on 16 vCPUs (Intel Xeon).", "Our DFT code, r²SCAN single point with band energies (10 atoms, 5×5×5 k-mesh, bands at 4 k-points): 11 s on 4 vCPUs (Intel Xeon).", "Our DFT code, r²SCAN DFPT Γ-point phonons, permittivity and Born charges with their ground state (10 atoms, 4×4×4 k-mesh): 1.8 min on 16 vCPUs (AMD EPYC).", "pydefect, finite-size charge corrections, 19 runs: 2 to 4 s each on 4 vCPUs, summing to 48 s.", "Its runs, timed or not, include those on the perfect crystal, and the semilocal search for the defect's structures."]}}